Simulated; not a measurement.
{"formula": "Ni2Pt4Cu3", "space_group": "C2/m", "property": "magnetic ground state among collinear orders", "method": {"name": "r²SCAN", "program": "dft", "known_error": "On metals of V to Ni other than oxides and halides in our tests, it told rightly whether a magnet has a net moment or is an antiferromagnet in 82 of 96, made strong magnets' net moments 14% too large on average, and gave moments to 13 of 22 that have no magnetic order. Its competing phases and elements may have used any of our builds. Put on one zero, their energies agreed within 0.13 meV per atom in nine of ten, but about one magnetic run in fifty ended in another state."}, "notes": ["The moments are spins alone, and a site's is that within a sphere whose radius is about 0.4 of its atom's shortest bond.", "A label such as Pt1 counts that element's sites, in the structure's order.", "The values with spin–orbit coupling rest on a further run, with no atom moved and the spins started along c. All the others leave it out.", "Moments that are too large can reverse the polarisation's sign, as they do in iron.", "In our tests r²SCAN made most magnetic metals' net moments too large, a few by over half. A weak moment can be several times too large, and even a large one may not be real."], "caution": "Some of these results are doubtful; see the notes after them.", "values": {"magnetic_order": "ferromagnetic", "kind_of_order_is_decided_in_this_method": true, "net_moment_μB_per_formula_unit": 2.65, "magnetisation_T": 0.26, "site_moments_μB": {"Ni": 0.98, "Pt1": 0.2, "Pt2": 0.22}, "spin_polarisation_at_fermi_level_percent": -43, "with_spin_orbit": {"sizes_of_spin_moments_μB": {"Ni": 0.94, "Pt": 0.21}, "net_spin_moment_μB_per_formula_unit": 2.57}, "without_it_on_the_same_k_points": {"sizes_of_spin_moments_μB": {"Ni": 0.98, "Pt": 0.22}, "net_spin_moment_μB_per_formula_unit": 2.7}, "list_of_orders": [{"order": "parallel spins", "energy_meV_per_magnetic_atom": 0}, {"order": "spins opposed in none of the Ni–Ni pairs at 3.81 Å, none at 3.85 Å, none at 4.50 Å and all at 4.61 Å", "energy_meV_per_magnetic_atom": 9.5}, {"order": "spins opposed in none of the Ni–Ni pairs at 3.81 Å, all at 3.85 Å, none at 4.50 Å and none at 4.61 Å", "energy_meV_per_magnetic_atom": 44}, {"order": "spins opposed in none of the Ni–Ni pairs at 3.81 Å, none at 3.85 Å, all at 4.50 Å and all at 4.61 Å", "energy_meV_per_magnetic_atom": 44}, {"order": "spins opposed in all of the Ni–Ni pairs at 3.81 Å, all at 3.85 Å, half at 4.50 Å and half at 4.61 Å", "energy_meV_per_magnetic_atom": 49}]}, "structure": {"cell": {"a": 8.152, "b": 3.812, "c": 7.918, "beta": 105.76}, "sites": [["Ni", "4i", 0.3323, 0, 0.7752], ["Pt", "4i", 0.005, 0, 0.3338], ["Pt", "4i", 0.334, 0, 0.1129], ["Cu", "2a", 0, 0, 0], ["Cu", "4i", 0.3341, 0, 0.4492]], "relaxed_in": "r²SCAN", "starting_structure": "a calculated one from the Alexandria database"}, "ground_state": {"method": "r²SCAN", "program": "dft", "energy_above_hull_meV_per_atom": 24}, "notes_on_the_results": {"notes": ["By their coarse meshes of k-points, the list's energies can be several meV off.", "The polarisation is averaged over about 0.1 eV, and is negative since it favours the minority spin.", "This is the lowest state found from 13 collinear starts. The list's distances and energies, per Ni, are from rougher runs with fewer k-points, on the structure relaxed from parallel spins. With the two compared states relaxed and with the full k-points, the best other state lies 7.4 meV per Ni higher. The list leaves out further states, from +46 up."]}}